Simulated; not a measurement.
{"formula": "KLi3Pa2Se6", "space_group": "C2/m", "property": "relaxed structure and formation energy", "method": {"name": "r²SCAN+rVV10", "program": "dft", "known_error": "On compounds of Pa to Cm in our tests, with or without rVV10, it missed over 50 measured formation enthalpies by 0.07 to 0.08 eV per atom and 147 volumes by 2.2% on average. Its competing phases and elements may have used any of our builds. Put on one zero, their energies agreed within 0.13 meV per atom in nine of ten, but about one magnetic run in fifty ended in another state."}, "notes": ["The values with spin–orbit coupling rest on a further run, with no atom moved and the spins started along c. All the others leave it out. With Pa to Cm we haven't tested the coupling's effect on the formation energy against measurement, and it can differ much between functionals and between programs.", "The hull is built from a list of measured and predicted phases of these elements, in the same method. Most of those were relaxed by a learned potential and then loosely by DFT, which in a few left the potential's cell as it was.", "In our tests the cohesive energies of Th to Cm missed by up to 1 eV per atom.", "A label such as Li1 counts that element's sites, in the structure's order.", "The formation energy is relative to bcc K, bcc Li, tetragonal Pa and trigonal Se.", "Our list of phases has no other structure of this formula, so none was compared.", "Few compounds of Pa have been made, so a missing competing phase is likelier than usual.", "A partly filled 5f shell has several states in r²SCAN, and a calculation can end in one that is up to 0.1 eV per atom above the lowest, with another gap and another ranking of the magnetic orders.", "The moments on protactinium are the spins alone, without the orbital moment, which opposes the spin and is usually as large or larger. The real moments on protactinium, and their order, may be quite different, or they may vanish.", "Protactinium has no stable isotope, so this crystal is radioactive.", "Its gap is called direct or indirect in the zone of the magnetic cell, which is twice as large as the crystal's primitive cell and folds its bands. r²SCAN puts the filled 5f levels of protactinium too high and the empty ones too low, so the real gap may be much wider than r²SCAN's.", "With spin–orbit coupling a gap in r²SCAN+rVV10 is usually too narrow, so it needn't be nearer the real one than the gap without.", "r²SCAN+rVV10 can choose the wrong magnetic order, or give one to a crystal that really has none."], "caution": "Some of these results are doubtful; see the notes after them.", "structure": {"cell": {"a": 17.072, "b": 4.21, "c": 8.738, "beta": 99.54}, "sites": [["K", "2a", 0, 0, 0], ["Li", "2c", 0, 0, 0.5], ["Li", "4i", 0.344, 0, 0.2229], ["Pa", "4i", 0.3384, 0, 0.6716], ["Se", "4i", 0.1651, 0, 0.5672], ["Se", "4i", 0.1874, 0, 0.1243], ["Se", "4i", 0.5, 0, 0.7213]], "relaxed_in": "r²SCAN+rVV10", "before_relaxation": {"source": "a calculated one from the Alexandria database", "space_group": "C2/m", "cell": {"a": 16.815, "b": 4.163, "c": 9.533, "beta": 99.71}, "sites": [["K", "2a", 0, 0, 0], ["Li", "2c", 0, 0, 0.5], ["Li", "4i", 0.3468, 0, 0.2715], ["Pa", "4i", 0.3348, 0, 0.6623], ["Se", "4i", 0.1619, 0, 0.5545], ["Se", "4i", 0.1941, 0, 0.1519], ["Se", "4i", 0.4986, 0, 0.7199]]}}, "values": {"formation_energy_eV_per_atom": -1.498, "energy_above_hull_meV_per_atom": 71, "cohesive_energy_eV_per_atom": 4.47, "band_gap_eV": 0.66, "gap_is_direct": false, "least_direct_gap_eV": 0.67, "density_g_per_cm3": 5.34, "volume_Å3_per_atom": 25.81, "magnetic_order": "antiferromagnetic", "kind_of_order_is_decided_in_this_method": true, "net_moment_μB_per_formula_unit": 0.0, "formation_energy_with_spin_orbit_eV_per_atom": -1.496, "band_gap_with_spin_orbit_eV": 0.5, "dimensions_of_bonding": 3, "is_polar": false, "nearest_neighbours_Å": {"Li–Se": 2.63, "Pa–Se": 2.72, "K–Se": 3.2}, "neighbours": {"K": "6 Se (2 at 3.20 and 4 at 3.22 Å) [KSe₆ octahedron, angles 82 to 98°]", "Li1": "6 Se (2 at 2.78 and 4 at 2.86 Å) [LiSe₆ octahedron, angles 85 to 95°]", "Li2": "4 Se (1 at 2.63, 1 at 2.67 and 2 at 2.81 Å) [LiSe₄, with angles of 92, 93, 97 and 172°]", "Pa": "6 Se at 2.72 to 2.96 Å [PaSe₆ octahedron, angles 83 to 99°]", "Se1": "3 Li (1 at 2.78 and 2 at 2.81 Å) and 3 Pa (1 at 2.95 and 2 at 2.96 Å)", "Se2": "1 Li at 2.67 Å, 2 Pa at 2.84 Å and 1 K at 3.20 Å", "Se3": "3 Li (1 at 2.63 and 2 at 2.86 Å), 1 Pa at 2.72 Å and 2 K at 3.22 Å"}, "shortest_distances_of_other_pairs_Å": {"Li–Li": 3.9, "Li–Pa": 3.94}, "lowest_mixture_of_other_formulas": [{"formula": "KLiPa2Se5", "space_group": "I4/mcm", "share_of_atoms": 0.75, "formation_energy_eV_per_atom": -1.619, "structure_is_from": "Alexandria"}, {"formula": "Li2Se", "space_group": "Fm-3m", "share_of_atoms": 0.25, "formation_energy_eV_per_atom": -1.42, "structure_is_from": "the Materials Project"}], "energy_above_that_mixture_meV_per_atom": 71}, "notes_on_the_results": {"notes": ["DFT reaches this structure both by itself and after a learned potential has taken the relaxation's first steps. No distortion of lower symmetry was looked for, except any that an order of spins or orbitals brings, so the crystal may be unstable against one.", "The crystal's relaxation moved far from the starting structure.", "Through its 6 Se, Li1 shares edges with 6 Li and 4 Pa, and corners with 2 Pa. Through its 4 Se, Li2 shares edges with 2 Li and 3 Pa, and corners with 2 Li (Li–Se–Li 97°) and 3 Pa. Through its 6 Se, Pa shares edges with 5 Li and 4 Pa, and corners with 4 Li. That count leaves out K.", "Spin–orbit coupling changes the gap by at most a third, and on average narrows the direct gaps by under a third of the least one, so the bands are taken not to be inverted by it. Its band edges weren't searched for again with spin–orbit coupling, so its gap with that may be too wide."]}, "run_times": {"relaxation_and_ground_state": ["The learned potential PET-MAD, first guess at the structure, which DFT may not use (12 atoms): 13 s on 4 vCPUs (AMD EPYC).", "r²SCAN+rVV10 single point, 2 runs (12 atoms, 36 k-points, spin-polarised): 28 to 35 s each on 4 vCPUs (Intel Xeon).", "r²SCAN+rVV10 single point, 53 runs: from 9 s (12 atoms, 108 k-points, light settings) to 82 s (24 atoms, 72 k-points, spin-polarised) on 16 vCPUs (Intel Xeon), summing to 26 min.", "r²SCAN+rVV10 relaxation, 11 runs (spin-polarised): from 13 s (12 atoms, 60 k-points, 2 steps) to 2.0 min (24 atoms, 36 k-points, 11 steps) on 16 vCPUs (Intel Xeon), summing to 11 min.", "r²SCAN+rVV10 single point (24 atoms, 75 k-points, spin-polarised, light settings): 83 s on 16 vCPUs (Intel Xeon).", "r²SCAN+rVV10 single point, 2 runs (24 atoms, 72 k-points, spin-polarised): 5.3 to 6.3 min each on 32 vCPUs (Intel Xeon).", "r²SCAN+rVV10 relaxation (24 atoms, 36 k-points, spin-polarised, 4 steps): 6.8 min on 32 vCPUs (Intel Xeon).", "r²SCAN+rVV10 single point with band energies, 3 runs (24 atoms, spin-polarised): from 30 s (3×3×3 k-mesh, bands at 13 k-points) to 2.5 min (72 k-points, bands at 53 k-points) on 16 vCPUs (Intel Xeon), summing to 5.4 min.", "r²SCAN+rVV10+SOC single point with band energies (24 atoms, 3×3×3 k-mesh, bands at 13 k-points): 2.1 min on 16 vCPUs (Intel Xeon).", "Together these used 22 vCPU-hours."]}}